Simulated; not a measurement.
{"material": "amorphous SiO₂/largely crystalline HfO₂ with an oxide layer of 75% Ca and 25% Na", "family": "dipole layers between amorphous silica and largely crystalline hafnia", "design": {"dopant": "Ca", "codopant": "Na", "share": 25}, "added_cations_1e14_per_cm2": {"Ca": 5.44, "Na": 1.81}, "method": "Learned potentials made this structure. NEP89 quenched the two films, and PET-MAD relaxed them, and then, with every mass set to 25 u, melted the middle of the stack at 5000 K, held it at 3200 K for 4.5 ps, cooled it to 1400 K in 9 ps and then to 100 K, and relaxed it. r²SCAN at 500 eV (PAW, Γ point, dipole correction) then relaxed it for up to 12 steps, towards 0.12 eV/Å. Atoms tagged 0 stayed where the potentials put them, and those tagged 2 moved as one body. The undoped stacks' and crystalline oxides' values were calculated beforehand in the DFT code, with the same PAW files. A threshold shift is the vacuum step of a blank, which is the same stack with a layer of HfO₂, less this stack's.", "check_against_measurements": "This method missed its check: for six elements, differences between mean shifts were 0.32 V off, where 0.25 was allowed and predicting no change gives 0.44. That supports a large change's direction, and not its size. The other quantities are unchecked. No measured shift was compared for Ca. No measured shift was compared for Na.", "limits": "There is no silicon channel, gate metal or fixed charge, and the layer was put at the interface by hand. The potentials have no explicit long-range electrostatics. PET-MAD's energies favour large dipoles more than r²SCAN's do, so it probably exaggerates differences between layers. The slab's free faces can set its gap. The melt's height is fixed by an assumed volume for each oxide, which the added thickness mostly repeats.", "note": "This is one small glass. Its step scatters from glass to glass by 0.6 to 1.2 V, depending on the layer, so only the mean of many is a prediction. A state's shares are as the DFT code divides it among the atoms, and another division would give other shares.", "zero_of_the_shifts": "The blank only adds HfO₂ to HfO₂, which should shift nothing, yet its vacuum step lies 0.26 ± 0.05 V from that of the stack with no layer, for an unknown cause. So the zero of these shifts is unsure by about that much, and those from the blank were mostly more negative than the measured ones.", "threshold_shift_of_all_cells_V": {"mean": -1.138, "standard_error": 0.086, "cells": 128, "mean_from_the_stack_with_no_layer": -0.874}, "r2SCAN": {"vacuum_step_hafnia_less_silica_eV": -0.192, "slab_gap_eV": 4.145, "highest_filled_state_shares": {"O": 0.92, "Si": 0.0, "Hf": 0.03, "Ca": 0.03, "Na": 0.01}, "lowest_empty_state_shares": {"O": 0.68, "Si": 0.16, "Hf": 0.02, "Ca": 0.09, "Na": 0.05}, "threshold_shift_V": -1.752, "largest_force_left_eV_per_angstrom": 0.047, "dopants": {"Ca": {"effective_coordination_number": 4.12, "oxygen_bond_angstrom": 2.281, "share_of_its_oxygens_on_Si": 0.41, "share_of_its_oxygens_on_Hf": 0.59}, "Na": {"effective_coordination_number": 4.04, "oxygen_bond_angstrom": 2.317, "share_of_its_oxygens_on_Si": 0.67, "share_of_its_oxygens_on_Hf": 0.33}}, "Si_O_Si_bridges": 45, "oxygens_on_one_Si": 6, "O_O_bonds": 0}, "structure_from_the_learned_potentials": {"cell_angstrom": [10.5, 10.5, 29.0], "elements": "O O O O O Si Si O Si Si Si Si O O O O O O Si O O O Si O Si Si O Si Si O O O O O O Si O O O O Si O O O O Si Si Si O O O Si Si Si O O O O O O O Si O O O Si O O Si Si O O Hf Hf O Hf Hf O Hf O O O O O Hf O O O O Hf O O Hf Hf Hf Hf Hf O Hf O O Hf Hf O O O O O O O O Hf O O Hf O Hf O O O O O Hf O O Hf O O O O O Hf O O O O Hf O Hf O O O Hf O O Ca O Ca Na Na Ca Ca O O O Ca Ca O O", "tags": "111000101010110100111100010011000101110011101011010100111101110001110000212121122211121111122121111122212111222222222221211111122122211121121222111111111111111", "positions_angstrom": [[7.195, 0.502, 10.162], [1.256, 7.811, 10.011], [10.069, 8.41, 12.875], [3.056, 2.138, 5.538], [9.836, 2.84, 7.83], [6.588, 8.017, 8.787], [9.383, 6.948, 12.484], [6.633, 6.939, 7.583], [2.757, 8.199, 9.593], [5.746, 5.693, 7.095], [5.138, 4.23, 11.339], [9.728, 3.36, 6.276], [9.388, 9.834, 10.747], [3.643, 1.85, 14.229], [7.892, 8.933, 8.632], [2.837, 1.905, 11.625], [4.562, 0.267, 6.705], [6.863, 2.815, 7.77], [6.463, 6.812, 11.746], [0.159, 2.448, 12.22], [4.932, 3.427, 12.726], [6.488, 7.454, 10.274], [1.737, 2.535, 6.371], [1.404, 1.349, 7.447], [3.181, 6.99, 6.95], [0.526, 6.349, 10.2], [0.522, 5.616, 8.779], [4.098, 9.515, 7.571], [10.119, 9.873, 12.191], [3.595, 9.222, 13.462], [2.936, 9.624, 8.723], [5.341, 8.984, 8.46], [10.031, 4.957, 6.401], [1.104, 10.484, 11.856], [1.696, 6.51, 6.549], [1.245, 1.557, 11.408], [3.66, 8.473, 10.89], [2.631, 6.874, 12.738], [3.284, 7.019, 8.585], [5.412, 4.876, 8.456], [4.109, 1.999, 12.734], [0.772, 1.686, 9.862], [6.421, 5.189, 11.534], [1.871, 3.975, 7.14], [3.77, 5.063, 11.182], [6.883, 3.196, 6.176], [2.491, 5.331, 12.222], [9.284, 2.055, 13.056], [3.531, 8.483, 6.449], [2.309, 4.369, 13.46], [0.426, 2.668, 5.415], [3.753, 8.022, 12.497], [5.512, 3.273, 8.57], [0.095, 1.511, 8.403], [9.595, 6.688, 10.876], [9.584, 0.432, 13.338], [1.252, 5.318, 11.183], [9.844, 5.836, 13.486], [6.562, 4.777, 6.046], [5.27, 1.049, 12.024], [7.173, 9.941, 12.685], [8.468, 10.198, 9.466], [9.449, 0.382, 8.305], [4.343, 6.039, 6.37], [8.344, 2.953, 5.568], [6.893, 0.716, 11.818], [5.394, 3.085, 10.17], [5.209, 7.282, 12.611], [0.892, 5.282, 7.241], [4.426, 1.811, 6.328], [4.299, 2.592, 7.752], [5.72, 2.302, 5.48], [7.441, 1.675, 23.155], [0.448, 2.676, 19.372], [2.188, 0.531, 23.574], [0.42, 7.853, 19.509], [3.94, 1.682, 23.154], [7.471, 9.636, 18.141], [9.388, 10.469, 18.016], [2.185, 5.785, 23.582], [0.437, 2.935, 21.576], [9.188, 8.225, 23.523], [4.147, 6.398, 18.3], [0.451, 9.149, 17.994], [3.916, 2.662, 19.319], [5.692, 0.531, 23.577], [7.547, 4.046, 17.891], [2.208, 5.613, 16.125], [2.191, 1.566, 19.641], [7.448, 2.879, 19.498], [0.521, 1.29, 17.793], [0.435, 5.46, 21.767], [3.935, 6.935, 23.152], [2.169, 0.048, 18.088], [9.188, 9.593, 22.045], [5.724, 5.161, 17.785], [7.542, 8.133, 19.462], [5.651, 4.109, 19.844], [9.296, 5.335, 18.064], [9.148, 6.816, 19.526], [9.185, 5.783, 23.585], [0.437, 1.678, 23.155], [5.689, 9.596, 22.049], [1.958, 10.022, 16.143], [5.687, 5.787, 23.581], [2.2, 9.331, 19.887], [9.197, 10.264, 16.119], [2.225, 4.052, 19.85], [7.44, 0.21, 21.757], [5.687, 2.973, 23.529], [9.188, 2.97, 23.537], [2.187, 9.599, 22.046], [2.184, 8.226, 23.518], [0.437, 8.186, 21.565], [7.438, 6.932, 23.154], [0.437, 0.213, 21.759], [9.187, 4.342, 22.062], [7.447, 2.933, 21.576], [5.684, 8.227, 23.524], [5.635, 9.033, 19.878], [3.938, 8.187, 21.566], [9.159, 5.617, 16.151], [2.25, 5.366, 18.13], [2.147, 6.775, 19.741], [3.87, 3.913, 17.726], [5.534, 10.426, 18.005], [0.529, 6.593, 17.877], [7.442, 8.182, 21.567], [3.937, 5.459, 21.769], [3.892, 9.17, 17.89], [3.941, 0.213, 21.761], [5.688, 4.347, 22.059], [2.189, 2.972, 23.529], [7.862, 2.016, 12.224], [8.997, 1.617, 19.222], [9.233, 4.072, 19.944], [0.436, 6.934, 23.151], [6.895, 6.725, 18.234], [3.793, 7.971, 19.488], [9.186, 0.526, 23.575], [9.266, 9.332, 19.938], [7.44, 5.459, 21.768], [2.185, 4.346, 22.058], [3.939, 2.935, 21.572], [5.916, 10.469, 16.111], [3.884, 10.402, 15.214], [5.791, 4.999, 15.834], [1.056, 7.952, 16.052], [0.386, 0.98, 15.384], [4.115, 0.255, 10.346], [3.801, 4.12, 15.207], [7.562, 9.666, 14.852], [5.889, 1.57, 19.222], [7.753, 7.086, 12.686], [9.238, 2.971, 14.351], [0.455, 4.624, 14.949], [7.778, 4.893, 14.654], [0.442, 4.048, 17.893], [3.855, 1.205, 17.77]]}, "structure_after_r2SCAN": {"cell_angstrom": [10.5, 10.5, 29.0], "elements": "O O O O O Si Si O Si Si Si Si O O O O O O Si O O O Si O Si Si O Si Si O O O O O O Si O O O O Si O O O O Si Si Si O O O Si Si Si O O O O O O O Si O O O Si O O Si Si O O Hf Hf O Hf Hf O Hf O O O O O Hf O O O O Hf O O Hf Hf Hf Hf Hf O Hf O O Hf Hf O O O O O O O O Hf O O Hf O Hf O O O O O Hf O O Hf O O O O O Hf O O O O Hf O Hf O O O Hf O O Ca O Ca Na Na Ca Ca O O O Ca Ca O O", "tags": "111000101010110100111100010011000101110011101011010100111101110001110000212121122211121111122121111122212111222222222221211111122122211121121222111111111111111", "positions_angstrom": [[7.29, 0.49, 10.159], [1.226, 7.819, 9.99], [10.255, 8.186, 12.75], [3.056, 2.138, 5.538], [9.836, 2.84, 7.83], [6.588, 8.017, 8.787], [9.463, 6.754, 12.488], [6.633, 6.939, 7.583], [2.737, 8.188, 9.58], [5.746, 5.693, 7.095], [5.217, 4.176, 11.357], [9.728, 3.36, 6.276], [9.458, 9.687, 10.686], [3.738, 1.636, 14.168], [7.892, 8.933, 8.632], [2.948, 1.751, 11.549], [4.562, 0.267, 6.705], [6.863, 2.815, 7.77], [6.551, 6.765, 11.747], [0.313, 2.241, 12.293], [4.98, 3.315, 12.705], [6.532, 7.412, 10.266], [1.737, 2.535, 6.371], [1.404, 1.349, 7.447], [3.181, 6.99, 6.95], [0.56, 6.326, 10.199], [0.522, 5.616, 8.779], [4.098, 9.515, 7.571], [10.27, 9.653, 12.082], [3.738, 9.33, 13.241], [2.936, 9.624, 8.723], [5.341, 8.984, 8.46], [10.031, 4.957, 6.401], [1.221, 10.311, 11.697], [1.696, 6.51, 6.549], [1.353, 1.412, 11.36], [3.7, 8.325, 10.841], [2.768, 6.829, 12.833], [3.284, 7.019, 8.585], [5.412, 4.876, 8.456], [4.198, 1.849, 12.678], [0.774, 1.671, 9.862], [6.505, 5.136, 11.553], [1.871, 3.975, 7.14], [3.892, 5.065, 11.188], [6.883, 3.196, 6.176], [2.613, 5.313, 12.217], [9.444, 1.764, 13.089], [3.531, 8.483, 6.449], [2.418, 4.244, 13.35], [0.426, 2.668, 5.415], [3.851, 7.995, 12.47], [5.512, 3.273, 8.57], [0.095, 1.511, 8.403], [9.605, 6.498, 10.87], [9.74, 0.144, 13.283], [1.39, 5.376, 11.164], [9.898, 5.649, 13.514], [6.562, 4.777, 6.046], [5.413, 0.985, 11.983], [7.258, 9.781, 12.592], [8.52, 10.159, 9.46], [9.449, 0.382, 8.305], [4.343, 6.039, 6.37], [8.344, 2.953, 5.568], [7.012, 0.613, 11.815], [5.453, 3.064, 10.162], [5.31, 7.259, 12.616], [0.892, 5.282, 7.241], [4.426, 1.811, 6.328], [4.299, 2.592, 7.752], [5.72, 2.302, 5.48], [7.666, 0.745, 23.065], [0.652, 1.812, 19.259], [2.413, -0.399, 23.484], [0.646, 6.999, 19.428], [4.165, 0.752, 23.064], [7.685, 8.723, 17.997], [9.599, 9.579, 17.885], [2.41, 4.855, 23.492], [0.662, 2.005, 21.486], [9.413, 7.294, 23.434], [4.385, 5.539, 18.251], [0.696, 8.309, 17.899], [4.128, 1.805, 19.199], [5.918, -0.399, 23.488], [7.752, 3.156, 17.782], [2.37, 4.966, 16.089], [2.414, 0.696, 19.523], [7.662, 1.982, 19.398], [0.723, 0.424, 17.702], [0.66, 4.53, 21.678], [4.161, 6.005, 23.062], [2.396, -0.806, 18.012], [9.414, 8.662, 21.956], [5.932, 4.286, 17.749], [7.77, 7.261, 19.387], [5.854, 3.2, 19.744], [9.473, 4.506, 18.032], [9.379, 5.946, 19.515], [9.411, 4.853, 23.495], [0.662, 0.748, 23.065], [5.914, 8.666, 21.959], [2.224, 9.269, 16.033], [5.913, 4.857, 23.492], [2.416, 8.448, 19.804], [9.468, 9.336, 15.968], [2.44, 3.167, 19.75], [7.665, -0.72, 21.667], [5.912, 2.043, 23.439], [9.414, 2.039, 23.448], [2.412, 8.668, 21.956], [2.41, 7.296, 23.428], [0.662, 7.256, 21.475], [7.664, 6.002, 23.064], [0.662, -0.717, 21.67], [9.412, 3.412, 21.973], [7.672, 2.002, 21.486], [5.909, 7.297, 23.434], [5.87, 8.15, 19.786], [4.164, 7.257, 21.476], [9.351, 4.963, 16.148], [2.439, 4.539, 18.08], [2.372, 5.907, 19.661], [4.068, 3.084, 17.61], [5.761, 9.545, 17.898], [0.713, 5.742, 17.845], [7.668, 7.252, 21.478], [4.162, 4.529, 21.679], [4.112, 8.32, 17.82], [4.166, -0.717, 21.672], [5.913, 3.417, 21.97], [2.415, 2.042, 23.44], [8.025, 1.853, 12.27], [9.179, 0.726, 19.066], [9.442, 3.165, 19.847], [0.661, 6.004, 23.062], [7.164, 5.774, 18.254], [4.02, 7.113, 19.408], [9.412, -0.404, 23.486], [9.49, 8.463, 19.819], [7.665, 4.529, 21.678], [2.41, 3.415, 21.968], [4.165, 2.005, 21.482], [6.105, 9.715, 16.001], [4.057, 10.173, 15.212], [5.986, 4.362, 15.793], [1.19, 7.242, 15.972], [0.596, 0.217, 15.348], [4.292, 0.015, 10.407], [3.967, 3.783, 15.081], [7.737, 9.114, 14.651], [6.104, 0.678, 19.104], [7.852, 7.039, 12.683], [9.395, 2.575, 14.438], [0.591, 4.163, 14.82], [7.913, 4.358, 14.699], [0.642, 3.21, 17.808], [4.077, 0.362, 17.64]]}, "run_times": ["melt and quench of 2 cells with the learned potential PET-MAD, 64 runs (159 atoms): 2,047 to 5,089 s each on 4 vCPUs (AMD EPYC, Intel Xeon).", "r²SCAN relaxation, 128 runs (159 atoms): 94 to 1,174 s each on 16 vCPUs (AMD EPYC, Intel Xeon).", "HSE06 single point, 4 runs (159 atoms): 416 to 817 s each on 16 vCPUs (AMD EPYC, Intel Xeon)."]}